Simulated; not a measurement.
{"property": "migration barrier of a dopant or an impurity", "host": "Cu2O", "host_structure": "cuprite", "guest": "Br", "defect": "interstitial Br", "charge": 1, "unpaired_electrons": 0, "choice_of_charge": "A rough first look in r²SCAN tried the charges +1 and −1. This one was taken as the lowest of those over part of the gap. It needn't be the stable one at a given Fermi level.", "definition": "The highest point of the lowest path that was found on which the guest can travel without end in at least one direction, counted from the defect's lowest form (a form is a relaxed local minimum), at a fixed charge and spin. As for diffusion in equilibrium, the path needn't pass through that form, though a guest that starts there has to get out of it first. The guest may take a host atom's site while that atom stays beside it (within 3.3 Å for the lowest form, unless the path has a lower one, and about 4.7 Å on the way, or 0.3 Å more in the larger cell). It leaves out the energy to form the defect, and any trapping at others.", "method": "Plane-wave PAW DFT in our DFT code, on the host's r²SCAN lattice, with the supercell fixed and all atoms free. Forms were relaxed from many starts and joined by climbing-image elastic bands, in r²SCAN at 420 eV, in 96 sites with one mean-value k-point. The search then went on from its low forms and hops in 192 sites with one mean-value k-point. In all it took 121 relaxations and 97 bands in r²SCAN. r²SCAN's barrier is from single points on the deciding structures, at 520 eV with 2×2×2 k-points. HSE06's adds to each of those the change from r²SCAN to HSE06 in the 96-site cell, where both relaxed the forms and the bands. HSE06 had no search of its own. The barrier has no spin polarisation. Single points at 420 eV, with the searches' k-points, then tested the lowest form and the highest saddle against r²SCAN's triplet and, if that lay under 2.5 eV above, against a start with opposite spins. Warnings about magnetism can come from those. A charged cell has a uniform background, and no correction, which would nearly cancel in a barrier. There is no zero-point, thermal, spin–orbit or added dispersion term.", "known_errors": "Against measured barriers of interstitials, r²SCAN missed 13 in covalent semiconductors, mostly silicon, by 0.11 eV on average (at worst 0.75 too low); 5 of H, Li and He in TiO₂, SnO₂ and In₂O₃ by 0.42 eV on average (at worst 1.15 too low); and 10 loosely measured ones, most in nitrides, by 0.43 eV on average (at worst 1.15 too low). HSE06 did about as well. None was of a halogen or in HfO₂, ZrO₂ or Al₂O₃, and a measured barrier can include trapping or be along a harder direction. The search can miss a lower form or path. A second one, with other random starts and twice the effort, moved 3 of 97 barriers by over 0.1 eV. VASP, on the same structures, came within 0.02 eV of 18 r²SCAN barriers of closed-shell defects in hosts with a gap, on average, and 0.11 at worst.", "doubts": ["Some of these results are doubtful; see the notes after them."], "migration_barrier_eV": {"r2SCAN": 0.26, "HSE06": null}, "r2SCAN_barrier_is_for_travel": "in all three dimensions", "why_null": {"HSE06": "In the smaller cell the highest point of its hop was an end that had to be held in place, so HSE06's change wasn't taken at a saddle."}, "directions": {"about": "These are r²SCAN's as relaxed, and those by extent count from form A. Directions and planes are in the conventional cell, and stand for their equivalents, which together may span more dimensions than one path does. All but the lowest had a lighter search, and so are upper bounds.", "r2SCAN_barriers_by_extent_of_travel_eV": {"in all three dimensions": 0.26}}, "path": {"about": "Structures and energies here are r²SCAN's as relaxed, before the final single points, and energies count from form A. A letter stands for all of a form's copies by symmetry, and a hop may be taken either way. Up to five of the lowest forms are listed, with those on the path. Other atoms than those named may lie well off their sites.", "forms": {"A": {"r2SCAN_energy_eV": 0.0, "is": "Br between the sites, with a displaced O atom 3.0 Å from it. Nearest to the guest are 3 Cu at 2.32 to 2.49 Å and 1 Cu at 2.84 Å."}, "B": {"r2SCAN_energy_eV": 0.02, "is": "Br 0.8 Å from a site of Cu, with a displaced Cu atom 2.5 Å from it. Nearest to the guest are 3 Cu at 2.36 to 2.56 Å and 2 Cu at 2.80 to 2.94 Å."}, "C": {"r2SCAN_energy_eV": 0.14, "is": "Br between the sites, with a displaced O atom 2.9 Å from it. Nearest to the guest are 3 Cu at 2.31 to 2.55 Å and 1 Cu at 2.77 Å."}, "D": {"r2SCAN_energy_eV": 0.16, "is": "Br between the sites. Nearest to the guest are 4 Cu at 2.38 Å and 2 O at 2.80 Å."}, "E": {"r2SCAN_energy_eV": 0.35, "is": "Br 0.6 Å from a site of Cu, with a displaced Cu atom 2.3 Å from it. Nearest to the guest are 2 Cu at 2.30 Å, 1 O at 2.70 Å and 1 Cu at 2.80 Å."}}, "hops": [{"hop": 1, "between": ["D", "D"], "largest_moves": "Br by 2.1 Å", "r2SCAN_energies_along_it_eV": [0.16, 0.18, 0.23, 0.26, 0.22, 0.17, 0.16], "is_the_highest": true}], "a_sequence_of_hops_that_repeats": [1], "at_the_highest_saddle": "Nearest to the guest are 2 Cu at 2.31 Å, 4 Cu at 2.74 Å and 4 O at 2.79 Å.", "r2SCAN_top_of_the_lowest_path_found_that_passes_through_A_as_relaxed_eV": 0.31}, "r2SCAN_as_relaxed_by_sites_in_the_supercell_eV": {"96": 0.24, "192": 0.26}, "structures": {"about": "The cells are the host's r²SCAN ones. The atoms are those within 4.5 Å of the guest, in Å from it, as r²SCAN relaxed them. The saddle needn't lie beside the lowest form.", "space_group": "Pn-3m (224)", "conventional_cell_ang": [[4.246, 0.0, 0.0], [0.0, 4.246, 0.0], [0.0, 0.0, 4.246]], "supercell_ang": [[8.491, 8.491, 8.491], [-8.491, 8.491, -8.491], [-8.491, 8.491, 8.491]], "lowest_form": ["Br 0.00 0.00 0.00", "Cu 2.07 0.77 -0.70", "Cu -0.89 1.11 1.93", "Cu -0.98 -2.13 -0.83", "Cu 1.37 -2.00 1.48", "O -2.10 -0.94 -1.84", "O -0.12 2.70 1.31", "Cu -1.02 0.19 -2.86", "O 0.22 -3.01 0.37", "Cu -0.94 2.94 -0.30", "Cu -3.06 0.22 -0.74", "O -1.81 -0.47 2.55", "O 2.46 -0.78 -1.85", "Cu 1.78 2.39 1.14", "O 2.35 -0.68 2.43", "Cu 1.31 -1.84 -2.81", "Cu -2.86 -1.61 1.55", "Cu 3.45 0.44 1.43", "Cu 1.34 0.37 3.57", "O 0.25 1.36 -3.57", "Cu 1.38 2.45 -2.60", "Cu 3.46 -1.79 -0.70", "Cu -0.81 -1.62 3.58", "O -3.83 1.43 0.45", "O -1.92 3.43 -1.77", "Cu -3.02 2.58 1.68", "Cu 1.31 -4.07 -0.63", "Cu -0.80 -4.00 1.51", "Cu 3.61 2.60 -0.59"], "highest_saddle": ["Br 0.00 0.00 0.00", "Cu 0.00 -1.63 -1.63", "Cu 0.00 1.63 1.63", "Cu 2.12 -1.46 0.94", "Cu -2.12 -0.94 1.46", "Cu -2.12 0.94 -1.46", "Cu 2.12 1.46 -0.94", "O 1.09 -2.55 -0.27", "O -1.09 -0.27 -2.55", "O -1.09 0.27 2.55", "O 1.09 2.55 0.27", "O -2.91 -2.04 0.13", "O -2.91 2.04 -0.13", "O 2.92 -0.13 2.04", "O 2.92 0.13 -2.04", "Cu 0.06 -3.42 0.97", "Cu -0.06 -0.97 3.43", "Cu -0.06 0.97 -3.43", "Cu 0.06 3.43 -0.97", "Cu -2.05 -3.22 -1.02", "Cu 2.05 1.02 3.22", "Cu -2.05 3.22 1.02", "Cu 2.05 -1.02 -3.22", "Cu -4.05 -1.08 -0.97", "Cu -4.05 1.08 0.97", "Cu 4.05 0.97 1.08", "Cu 4.05 -0.97 -1.08", "Cu 2.23 3.50 1.28", "Cu -2.23 -1.28 -3.50", "Cu 2.23 -3.50 -1.28", "Cu -2.23 1.28 3.50"]}, "notes_on_the_results": {"doubts": ["The lowest form's or the saddle's largest moves, in the smaller cell and then in HSE06, add up to over 0.8 Å, so HSE06's value is less sure.", "At the lowest form the closed shell isn't the lowest electronic state. With opposite spins free to part, and no net moment, a single point is lower in HSE06, on r²SCAN's structure in the smaller cell, by 0.44 eV. At the highest saddle the closed shell isn't the lowest electronic state. With opposite spins free to part, and no net moment, a single point is lower in HSE06, on r²SCAN's structure in the smaller cell, by 0.30 eV. The barrier as calculated is the closed shell's, and the falls at the two places would partly cancel in it.", "In r²SCAN, at the lowest form, the triplet lies only +0.01 eV from the closed shell before it relaxes, and no path was calculated in it. So this barrier may be an excited spin's."]}, "warnings_in_any_run_including_those_set_aside": {"cutoff_below_recommended": "The cutoff of 420 eV is below the recommended 500 eV.", "neb_end_point": "The first end point has a residual force of 0.323 eV/Å, so the barrier from this end point is underestimated.", "barrier_in_doubt": "The path is highest at an end point, so it has no barrier, to the accuracy of force_tolerance.", "lost_moment": "An atom or the cell lost its initial magnetic moment.", "gap_may_close": "The band gap may be spurious or overestimated because this calculation uses exact exchange with too few k-points.", "excitonic_instability": "This calculation may have missed a lower-energy state that has a band gap or unpaired electrons.", "changed_order": "The magnetic order differs from the initial order or from that of an earlier SCF run."}, "run_times": ["a first look at one charge, with several r²SCAN relaxations side by side, in our DFT code (97 atoms): 422 s on 16 vCPUs (AMD EPYC).", "a stretch of the search, which is many r²SCAN relaxations and elastic bands, in our DFT code, 9 runs (97 to 193 atoms): 2,029 to 7,152 s each on 16 vCPUs (AMD EPYC).", "r²SCAN single point, in our DFT code, 2 runs (97 atoms): 40 s each on 16 vCPUs (AMD EPYC).", "r²SCAN single point, at the higher cutoff and on the finer mesh, in our DFT code, 7 runs (193 atoms): 312 to 447 s each on 16 vCPUs (AMD EPYC).", "relaxations in r²SCAN and then in HSE06, in our DFT code, 3 runs (97 atoms): 190 to 435 s each on 16 vCPUs (AMD EPYC, Intel Xeon).", "elastic bands in r²SCAN and then in HSE06, with their ends' relaxations, in our DFT code, 4 runs (97 atoms): 2,039 to 3,444 s each on 16 vCPUs (AMD EPYC).", "HSE06 single point, in our DFT code (97 atoms): 179 s on 16 vCPUs (AMD EPYC).", "r²SCAN single points that test a closed shell against spin-polarised states, in our DFT code (193 atoms): 955 s on 16 vCPUs (AMD EPYC).", "r²SCAN and HSE06 single points that test a closed shell against spin-polarised states, in our DFT code, 2 runs (97 atoms): 1,209 to 1,318 s each on 16 vCPUs (AMD EPYC)."]}